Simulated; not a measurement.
{"series": "XPS lines: the passivants of one Se vacancy (at Se7, a vacancy of Se) in a stack of amorphous HfO₂ on monolayer WSe₂, by the passivant", "what_changes": "the passivant. The atom with the hole differs too, as each member says", "about": "These values are gathered from the members' own records, and the series may have further members that aren't given here. A pair of members is compared in the methods that have both. The methods disagree on it if two put it in opposite orders, each by more than any stated margin, and it's otherwise too close to tell if one is within that margin. Signs are counted likewise. A percentage is null where the mean size is within the margin. Agreement between methods doesn't show that they're right.", "quantities": [{"quantity": "the change that the defect makes in an atom's O 1s binding energy, in eV, with the defect in charge 0", "methods_and_checks": ["XPS binding energies by ΔSCF in VASP 6.6.1, with plane waves to 420 eV and PAW potentials, in the screened hybrid HSE06, the meta-GGA r²SCAN and the GGA PBEsol, each self-consistent. A binding energy is the total energy with one core electron taken from one atom, less the ground state's, with the atoms held. The valence electrons relax about the hole. The hole is spherical and has no spin, and the other core electrons are frozen, so there are no multiplets, spin–orbit splittings, satellites or widths. The structures were relaxed beforehand in our DFT code's HSE06 with D3(BJ). The runs have the one k-point (¼, ¼, ¼). The electron leaves the cell, and the hole's periodic images are removed by this study's own solution of Komsa and Pasquarello's model, with the layers' calculated optical permittivities. That leaves a lone hole at its nearest interface, with the thick layer on each side going on for ever, and with any layer of under 8.5 Å between them as it is. No layer has free carriers. That model has 0.9 Å of vacuum on each side of the monolayer, which best fitted the calculated potential about holes in such stacks. The defect has the lowest form that a search found near its site, from starts that were built by rule or proposed by learned potentials. It's named as it was built, and its bonds show what it became. Only a few of the added and near atoms have a hole. Most near ones were picked for a bond to an added atom or for the largest change of their potential in our DFT code, so they aren't typical. Each charge has the spin that a search for lower electronic states found in our DFT code, and keeps it with the hole. Of the charges that stayed at the defect, those given are up to three that HSE06 has lowest as the Fermi level crosses the gap of monolayer WSe₂, with the one at its top, and the neutral one of a bare O vacancy. None under −4 was tried, and those over +4 only for some impurities and added protons. The defect's own images are removed by that model too, with static permittivities, and its cell is lined up with the clean stack at the far atoms. Each binding energy is calculated as a difference from the same line in a gas, and put on an absolute scale by the measured O 1s at 539.9 eV in H₂O (as given in Huang, J. Chem. Theory Comput., 20, 7990, 2024). A shift uses no measured value. The valence edge of monolayer WSe₂ is the lone sheet's, at the layer's middle in the clean stack, in each functional's own bands, and a crystal's includes spin–orbit coupling. Its distance from this cell's last filled level is our DFT code's, with r²SCAN's for PBEsol. A measurement from the Fermi level is higher by that level's height over the edge. Against measurements, this study's HSE06 values (r²SCAN's at metals) were off on average by 0.32 eV (28.4%) in 55 shifts of atoms at interfaces or defects (with the right sign in 50 of the 51 of 0.3 eV or more), 0.33 eV (12.1%) in 16 shifts between layers (with the right sign in 16 of the 16 of 0.3 eV or more) and 0.42 eV (42% of a typical shift of 1 eV) in 38 lines counted from another element's or from a metal's Fermi level. Our marks are 25% with nine right signs in ten for each of the first two groups, and 0.5 eV for the third. By those, the first misses. Without GeO₂'s values, whose miss led us to change Ge's PAW file, the first group was 0.29 eV (26.6%) off, and the first misses. 49 more measured values have no calculated one. A measured peak's assignment to a bonding is itself often inferred, and some were measured on another shell, as Ga's and Ge's 3d. Of the shifts in the first two groups, O's 12 were 0.50 eV (32.1%) off. As a test of the frozen core, HSE06's shifts between gas molecules were set against all-electron ΔSCF in PySCF: O 1s was, on average over 15 shifts, 0.02 eV (1%) off. Each value is one atom's, in one small model, and atoms of one bonding differ by a few tenths of an eV in a glass. The core is frozen but for the hole."], "members": [{"member": "a vacancy of Se, with 2 F (built at Se7), 1.3 Å into the monolayer WSe₂ from interface 1: O136, 5.1 Å from the defect's centre, with bonds to three Hf", "HSE06": -0.59, "r²SCAN": -0.58, "PBEsol": -0.57}, {"member": "a vacancy of Se, with 2 H (built at Se7), 2.0 Å into the monolayer WSe₂ from interface 1: O150, 3.9 Å from the defect's centre, with bonds to two Hf", "HSE06": 0.13, "r²SCAN": 0.13, "PBEsol": 0.13}], "agreement": {"margin": 0.1, "all methods": {"on_each_member's_sign": {"agree": 2, "disagree": 0}, "on_each_pair's_order": {"agree": 1, "disagree": 0}}, "r²SCAN against HSE06": {"on_each_member's_sign": {"agree": 2, "disagree": 0}, "on_each_pair's_order": {"agree": 1, "disagree": 0}, "mean_difference": 0.005, "mean_absolute_difference_as_percent_of_the_mean_size": 1.4, "mean_absolute_difference_in_changes_between_members_as_percent_of_their_mean_size": 1.4}, "PBEsol against HSE06": {"on_each_member's_sign": {"agree": 2, "disagree": 0}, "on_each_pair's_order": {"agree": 1, "disagree": 0}, "mean_difference": 0.01, "mean_absolute_difference_as_percent_of_the_mean_size": 2.8, "mean_absolute_difference_in_changes_between_members_as_percent_of_their_mean_size": 2.8}}}, {"quantity": "the change that the defect makes in an atom's O 1s binding energy, in eV, with the defect in charge −1", "methods_and_checks": ["XPS binding energies by ΔSCF in VASP 6.6.1, with plane waves to 420 eV and PAW potentials, in the screened hybrid HSE06, the meta-GGA r²SCAN and the GGA PBEsol, each self-consistent. A binding energy is the total energy with one core electron taken from one atom, less the ground state's, with the atoms held. The valence electrons relax about the hole. The hole is spherical and has no spin, and the other core electrons are frozen, so there are no multiplets, spin–orbit splittings, satellites or widths. The structures were relaxed beforehand in our DFT code's HSE06 with D3(BJ). The runs have the one k-point (¼, ¼, ¼). The electron leaves the cell, and the hole's periodic images are removed by this study's own solution of Komsa and Pasquarello's model, with the layers' calculated optical permittivities. That leaves a lone hole at its nearest interface, with the thick layer on each side going on for ever, and with any layer of under 8.5 Å between them as it is. No layer has free carriers. That model has 0.9 Å of vacuum on each side of the monolayer, which best fitted the calculated potential about holes in such stacks. The defect has the lowest form that a search found near its site, from starts that were built by rule or proposed by learned potentials. It's named as it was built, and its bonds show what it became. Only a few of the added and near atoms have a hole. Most near ones were picked for a bond to an added atom or for the largest change of their potential in our DFT code, so they aren't typical. Each charge has the spin that a search for lower electronic states found in our DFT code, and keeps it with the hole. Of the charges that stayed at the defect, those given are up to three that HSE06 has lowest as the Fermi level crosses the gap of monolayer WSe₂, with the one at its top, and the neutral one of a bare O vacancy. None under −4 was tried, and those over +4 only for some impurities and added protons. The defect's own images are removed by that model too, with static permittivities, and its cell is lined up with the clean stack at the far atoms. Each binding energy is calculated as a difference from the same line in a gas, and put on an absolute scale by the measured O 1s at 539.9 eV in H₂O (as given in Huang, J. Chem. Theory Comput., 20, 7990, 2024). A shift uses no measured value. The valence edge of monolayer WSe₂ is the lone sheet's, at the layer's middle in the clean stack, in each functional's own bands, and a crystal's includes spin–orbit coupling. Its distance from this cell's last filled level is our DFT code's, with r²SCAN's for PBEsol. A measurement from the Fermi level is higher by that level's height over the edge. Against measurements, this study's HSE06 values (r²SCAN's at metals) were off on average by 0.32 eV (28.4%) in 55 shifts of atoms at interfaces or defects (with the right sign in 50 of the 51 of 0.3 eV or more), 0.33 eV (12.1%) in 16 shifts between layers (with the right sign in 16 of the 16 of 0.3 eV or more) and 0.42 eV (42% of a typical shift of 1 eV) in 38 lines counted from another element's or from a metal's Fermi level. Our marks are 25% with nine right signs in ten for each of the first two groups, and 0.5 eV for the third. By those, the first misses. Without GeO₂'s values, whose miss led us to change Ge's PAW file, the first group was 0.29 eV (26.6%) off, and the first misses. 49 more measured values have no calculated one. A measured peak's assignment to a bonding is itself often inferred, and some were measured on another shell, as Ga's and Ge's 3d. Of the shifts in the first two groups, O's 12 were 0.50 eV (32.1%) off. As a test of the frozen core, HSE06's shifts between gas molecules were set against all-electron ΔSCF in PySCF: O 1s was, on average over 15 shifts, 0.02 eV (1%) off. Each value is one atom's, in one small model, and atoms of one bonding differ by a few tenths of an eV in a glass. The core is frozen but for the hole."], "members": [{"member": "a vacancy of Se, with 2 F (built at Se7), 1.3 Å into the monolayer WSe₂ from interface 1: O136, 5.1 Å from the defect's centre, with bonds to three Hf", "HSE06": -0.7, "r²SCAN": -0.68, "PBEsol": -0.67}, {"member": "a vacancy of Se, with 2 H (built at Se7), 2.0 Å into the monolayer WSe₂ from interface 1: O150, 4.0 Å from the defect's centre, with bonds to two Hf", "HSE06": 0.09, "r²SCAN": 0.09, "PBEsol": 0.07}], "agreement": {"margin": 0.1, "all methods": {"on_each_member's_sign": {"agree": 1, "disagree": 0, "too_close_to_tell": 1}, "on_each_pair's_order": {"agree": 1, "disagree": 0}}, "r²SCAN against HSE06": {"on_each_member's_sign": {"agree": 1, "disagree": 0, "too_close_to_tell": 1}, "on_each_pair's_order": {"agree": 1, "disagree": 0}, "mean_difference": 0.01, "mean_absolute_difference_as_percent_of_the_mean_size": 2.5, "mean_absolute_difference_in_changes_between_members_as_percent_of_their_mean_size": 2.5}, "PBEsol against HSE06": {"on_each_member's_sign": {"agree": 1, "disagree": 0, "too_close_to_tell": 1}, "on_each_pair's_order": {"agree": 1, "disagree": 0}, "mean_difference": 0.005, "mean_absolute_difference_as_percent_of_the_mean_size": 6.3, "mean_absolute_difference_in_changes_between_members_as_percent_of_their_mean_size": 6.3}}}, {"quantity": "the change that the defect makes in an atom's W 4f binding energy, in eV, with the defect in charge −1", "methods_and_checks": ["XPS binding energies by ΔSCF in VASP 6.6.1, with plane waves to 420 eV and PAW potentials, in the screened hybrid HSE06, the meta-GGA r²SCAN and the GGA PBEsol, each self-consistent. A binding energy is the total energy with one core electron taken from one atom, less the ground state's, with the atoms held. The valence electrons relax about the hole. The hole is spherical and has no spin, and the other core electrons are frozen, so there are no multiplets, spin–orbit splittings, satellites or widths. The structures were relaxed beforehand in our DFT code's HSE06 with D3(BJ). The runs have the one k-point (¼, ¼, ¼). The electron leaves the cell, and the hole's periodic images are removed by this study's own solution of Komsa and Pasquarello's model, with the layers' calculated optical permittivities. That leaves a lone hole at its nearest interface, with the thick layer on each side going on for ever, and with any layer of under 8.5 Å between them as it is. No layer has free carriers. That model has 0.9 Å of vacuum on each side of the monolayer, which best fitted the calculated potential about holes in such stacks. The defect has the lowest form that a search found near its site, from starts that were built by rule or proposed by learned potentials. It's named as it was built, and its bonds show what it became. Only a few of the added and near atoms have a hole. Most near ones were picked for a bond to an added atom or for the largest change of their potential in our DFT code, so they aren't typical. Each charge has the spin that a search for lower electronic states found in our DFT code, and keeps it with the hole. Of the charges that stayed at the defect, those given are up to three that HSE06 has lowest as the Fermi level crosses the gap of monolayer WSe₂, with the one at its top, and the neutral one of a bare O vacancy. None under −4 was tried, and those over +4 only for some impurities and added protons. The defect's own images are removed by that model too, with static permittivities, and its cell is lined up with the clean stack at the far atoms. Each binding energy is calculated as a difference from the same line in a gas, and put on an absolute scale by the measured W 4f₇/₂ at 37.92 eV in W(CO)₆ (as given in Chen, Lawrence Berkeley Laboratory preprint LBL-11443, 1980). A shift uses no measured value. The valence edge of monolayer WSe₂ is the lone sheet's, at the layer's middle in the clean stack, in each functional's own bands, and a crystal's includes spin–orbit coupling. Its distance from this cell's last filled level is our DFT code's, with r²SCAN's for PBEsol. A measurement from the Fermi level is higher by that level's height over the edge. Against measurements, this study's HSE06 values (r²SCAN's at metals) were off on average by 0.32 eV (28.4%) in 55 shifts of atoms at interfaces or defects (with the right sign in 50 of the 51 of 0.3 eV or more), 0.33 eV (12.1%) in 16 shifts between layers (with the right sign in 16 of the 16 of 0.3 eV or more) and 0.42 eV (42% of a typical shift of 1 eV) in 38 lines counted from another element's or from a metal's Fermi level. Our marks are 25% with nine right signs in ten for each of the first two groups, and 0.5 eV for the third. By those, the first misses. Without GeO₂'s values, whose miss led us to change Ge's PAW file, the first group was 0.29 eV (26.6%) off, and the first misses. 49 more measured values have no calculated one. A measured peak's assignment to a bonding is itself often inferred, and some were measured on another shell, as Ga's and Ge's 3d. Of the shifts in the first two groups, W's 3 were 0.08 eV (22%) off, too small. As a test of the frozen core, HSE06's shifts between gas molecules were set against all-electron ΔSCF in PySCF: W 4f was, in one shift, 0.20 eV (5%) too large. Each value is one atom's, in one small model, and atoms of one bonding differ by a few tenths of an eV in a glass. The core is frozen but for the hole."], "members": [{"member": "a vacancy of Se, with 2 F (built at Se7), 1.3 Å into the monolayer WSe₂ from interface 1: W17, 2.9 Å from the defect's centre, with bonds to five Se", "HSE06": -0.55, "r²SCAN": -0.54, "PBEsol": -0.49}, {"member": "a vacancy of Se, with 2 H (built at Se7), 2.0 Å into the monolayer WSe₂ from interface 1: W17, bonded to the added H, with bonds to five Se and one H", "HSE06": -0.63, "r²SCAN": -0.61, "PBEsol": -0.58}, {"member": "a vacancy of Se, with 2 H (built at Se7), 2.0 Å into the monolayer WSe₂ from interface 1: W20, bonded to the added H, with bonds to five Se and one H", "HSE06": -0.64, "r²SCAN": -0.62, "PBEsol": -0.59}], "agreement": {"margin": 0.1, "all methods": {"on_each_member's_sign": {"agree": 3, "disagree": 0}, "on_each_pair's_order": {"agree": 0, "disagree": 0, "too_close_to_tell": 3}}, "r²SCAN against HSE06": {"on_each_member's_sign": {"agree": 3, "disagree": 0}, "on_each_pair's_order": {"agree": 0, "disagree": 0, "too_close_to_tell": 3}, "mean_difference": 0.0167, "mean_absolute_difference_as_percent_of_the_mean_size": 2.7, "mean_absolute_difference_in_changes_between_members_as_percent_of_their_mean_size": null}, "PBEsol against HSE06": {"on_each_member's_sign": {"agree": 3, "disagree": 0}, "on_each_pair's_order": {"agree": 0, "disagree": 0, "too_close_to_tell": 3}, "mean_difference": 0.0533, "mean_absolute_difference_as_percent_of_the_mean_size": 8.8, "mean_absolute_difference_in_changes_between_members_as_percent_of_their_mean_size": null}}}, {"quantity": "the change that the defect makes in an atom's W 4f binding energy, in eV, with the defect in charge 0", "methods_and_checks": ["XPS binding energies by ΔSCF in VASP 6.6.1, with plane waves to 420 eV and PAW potentials, in the screened hybrid HSE06, the meta-GGA r²SCAN and the GGA PBEsol, each self-consistent. A binding energy is the total energy with one core electron taken from one atom, less the ground state's, with the atoms held. The valence electrons relax about the hole. The hole is spherical and has no spin, and the other core electrons are frozen, so there are no multiplets, spin–orbit splittings, satellites or widths. The structures were relaxed beforehand in our DFT code's HSE06 with D3(BJ). The runs have the one k-point (¼, ¼, ¼). The electron leaves the cell, and the hole's periodic images are removed by this study's own solution of Komsa and Pasquarello's model, with the layers' calculated optical permittivities. That leaves a lone hole at its nearest interface, with the thick layer on each side going on for ever, and with any layer of under 8.5 Å between them as it is. No layer has free carriers. That model has 0.9 Å of vacuum on each side of the monolayer, which best fitted the calculated potential about holes in such stacks. The defect has the lowest form that a search found near its site, from starts that were built by rule or proposed by learned potentials. It's named as it was built, and its bonds show what it became. Only a few of the added and near atoms have a hole. Most near ones were picked for a bond to an added atom or for the largest change of their potential in our DFT code, so they aren't typical. Each charge has the spin that a search for lower electronic states found in our DFT code, and keeps it with the hole. Of the charges that stayed at the defect, those given are up to three that HSE06 has lowest as the Fermi level crosses the gap of monolayer WSe₂, with the one at its top, and the neutral one of a bare O vacancy. None under −4 was tried, and those over +4 only for some impurities and added protons. The defect's own images are removed by that model too, with static permittivities, and its cell is lined up with the clean stack at the far atoms. Each binding energy is calculated as a difference from the same line in a gas, and put on an absolute scale by the measured W 4f₇/₂ at 37.92 eV in W(CO)₆ (as given in Chen, Lawrence Berkeley Laboratory preprint LBL-11443, 1980). A shift uses no measured value. The valence edge of monolayer WSe₂ is the lone sheet's, at the layer's middle in the clean stack, in each functional's own bands, and a crystal's includes spin–orbit coupling. Its distance from this cell's last filled level is our DFT code's, with r²SCAN's for PBEsol. A measurement from the Fermi level is higher by that level's height over the edge. Against measurements, this study's HSE06 values (r²SCAN's at metals) were off on average by 0.32 eV (28.4%) in 55 shifts of atoms at interfaces or defects (with the right sign in 50 of the 51 of 0.3 eV or more), 0.33 eV (12.1%) in 16 shifts between layers (with the right sign in 16 of the 16 of 0.3 eV or more) and 0.42 eV (42% of a typical shift of 1 eV) in 38 lines counted from another element's or from a metal's Fermi level. Our marks are 25% with nine right signs in ten for each of the first two groups, and 0.5 eV for the third. By those, the first misses. Without GeO₂'s values, whose miss led us to change Ge's PAW file, the first group was 0.29 eV (26.6%) off, and the first misses. 49 more measured values have no calculated one. A measured peak's assignment to a bonding is itself often inferred, and some were measured on another shell, as Ga's and Ge's 3d. Of the shifts in the first two groups, W's 3 were 0.08 eV (22%) off, too small. As a test of the frozen core, HSE06's shifts between gas molecules were set against all-electron ΔSCF in PySCF: W 4f was, in one shift, 0.20 eV (5%) too large. Each value is one atom's, in one small model, and atoms of one bonding differ by a few tenths of an eV in a glass. The core is frozen but for the hole."], "members": [{"member": "a vacancy of Se, with 2 F (built at Se7), 1.3 Å into the monolayer WSe₂ from interface 1: W17, bonded to the added F, with bonds to five Se and one F", "HSE06": 0.5, "r²SCAN": 0.47, "PBEsol": 0.45}, {"member": "a vacancy of Se, with 2 H (built at Se7), 2.0 Å into the monolayer WSe₂ from interface 1: W17, bonded to the added H, with bonds to five Se and one H", "HSE06": -0.4, "r²SCAN": -0.38, "PBEsol": -0.38}, {"member": "a vacancy of Se, with 2 H (built at Se7), 2.0 Å into the monolayer WSe₂ from interface 1: W20, bonded to the added H, with bonds to five Se and one H", "HSE06": 0.1, "r²SCAN": 0.09, "PBEsol": 0.07}], "agreement": {"margin": 0.1, "all methods": {"on_each_member's_sign": {"agree": 2, "disagree": 0, "too_close_to_tell": 1}, "on_each_pair's_order": {"agree": 3, "disagree": 0}}, "r²SCAN against HSE06": {"on_each_member's_sign": {"agree": 2, "disagree": 0, "too_close_to_tell": 1}, "on_each_pair's_order": {"agree": 3, "disagree": 0}, "mean_difference": -0.00667, "mean_absolute_difference_as_percent_of_the_mean_size": 6.0, "mean_absolute_difference_in_changes_between_members_as_percent_of_their_mean_size": 5.6}, "PBEsol against HSE06": {"on_each_member's_sign": {"agree": 2, "disagree": 0, "too_close_to_tell": 1}, "on_each_pair's_order": {"agree": 3, "disagree": 0}, "mean_difference": -0.02, "mean_absolute_difference_as_percent_of_the_mean_size": 10.0, "mean_absolute_difference_in_changes_between_members_as_percent_of_their_mean_size": 7.8}}}]}